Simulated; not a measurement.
{"material": "Sr3In11", "space_group": "Immm (71)", "method": "Plane-wave PAW DFT in our DFT code, on a perfect, fully ordered crystal, which may really be disordered, or stable only at another pressure or temperature. The main method, r²SCAN, relaxed it at 0 K within its space group, and searched its primitive cell for a lower electronic or magnetic state. Its Fermi surface is in r²SCAN, PBEsol, LAK (the meta-GGA of Lebeda, Aschebrock and Kümmel), HSE06 and r²SCAN with spin–orbit coupling, all from that structure and any moments, with no further search. Spin–orbit coupling is left out unless it's named. The interpolated bands were cut into sheets at a row of energies, for a thermal mean at 295 K, and Chambers's formula was summed over the electrons' semiclassical orbits on them, without magnetic breakdown. Except in any section on phonons, the scattering isn't calculated. Every state is assumed to have either the same mean free path λ or the same relaxation time, whose size then cancels from the weak-field Hall coefficient. In r²SCAN, PBEsol, LAK, HSE06 and r²SCAN with spin–orbit coupling the sheets are the program's coarser ones, since the run with the usual ones failed. The Hall tensors for assumed scattering in r²SCAN, PBEsol, LAK, HSE06 and r²SCAN with spin–orbit coupling, at 295 K, and any bands' parts of them, come instead from further runs, in which our own code summed the weak-field limit of Chambers's formula over the sheets' triangles, with no orbits. Those sheets were cut at the usual accuracy, though in PBEsol, LAK and HSE06 without the program's optional refinement.", "definitions": "The Hall tensor R is that of E = (R B) × J, and is negative for electrons. Its mean is a third of its trace. The Hall density is 1/|eR|, from that mean, and counts the carriers only for a single round pocket. ρλ is the resistivity times an equal path, and its mean is that of the mean conductivity. The Hall mobility is the size of the mean R over the mean resistivity, so in an anisotropic metal it mixes directions. It's left out where the anisotropy is extreme, or puts it above the mobility for every choice of axes. The ballistic conductance is per area of the named plane. x lies along a, y in the plane of a and b, and z at right angles to both.", "tests": "Our tests, as shares of a Hall tensor's largest component (or of 0.5e-10 m³/C, if that is more), for assumed scattering: in the main method, finer meshes and sheets moved about 4,000 metals' tensors at 0 K by a median 0.3%, about one in 100 by over 10%, and the worst by 56%. Our own sum over the triangles stands in for the orbits where the usual sheets failed, where ρλ differs over tenfold between directions, or where the tensors at 0 and 295 K lie very far apart. In PBEsol, VASP with BoltzTraP2 repeated 131 cells of up to 8 atoms within a median 2.5% for equal paths and 5% for equal times, though a tenth were over about 20% off, and the worst 73%. The finer settings moved the mean transverse magnetoresistance at 100 T nm by a median 0.3% of itself and up to 20%, where it's over 0.001%. HSE06's k-mesh is twice as coarse as the others', and neither it nor the phonons' meshes were tested.", "lab_check": "Our Hall coefficients missed their lab check, which was fixed beforehand for equal paths. In 15 nonmagnetic compounds at room temperature, two of them silicides and none an aluminide, the main method's differed from the measured ones by a median 59%, with one sign wrong, and 5 of 14 elements' signs were wrong too. For equal times the compounds' differed by 57%, with no sign wrong. With the phonons' own scattering they differed by 39%, with no sign wrong, in the 14 that gave a value. Most of the measurements are of films or were read off figures, and three doubtful ones were left out. Other studies of three of our worst misses, which we looked for only afterwards, differ from those used by up to tenfold and lie nearer to ours, so these figures may overstate our errors up to twofold.", "series": ["The In–Sr system: Hall coefficients"], "doubts": ["Some of these results are doubtful; see the notes after them."], "with_the_phonons'_scattering": "Its phonons weren't calculated, so its stability is unchecked too.", "Hall_coefficient_at_295_K_for_assumed_scattering_1e-10_m3_C": {"r²SCAN": {"equal_mean_free_paths": {"field along a": 1.84, "field along b": 3.83, "field along c": -3.16, "mean": 0.837}, "equal_relaxation_times": {"field along a": 5.04, "field along b": 6.18, "field along c": 1.81, "mean": 4.34}}, "PBEsol": {"equal_mean_free_paths": {"field along a": 2.81, "field along b": 4.18, "field along c": -1.55, "mean": 1.81}, "equal_relaxation_times": {"field along a": 5.65, "field along b": 6.97, "field along c": 3.91, "mean": 5.51}}, "LAK": {"equal_mean_free_paths": {"field along a": 1.82, "field along b": 3.63, "field along c": -2.61, "mean": 0.945}, "equal_relaxation_times": {"field along a": 4.58, "field along b": 4.86, "field along c": 0.379, "mean": 3.27}}, "HSE06": {"equal_mean_free_paths": {"field along a": 2.07, "field along b": 3.5, "field along c": -3.26, "mean": 0.769}, "equal_relaxation_times": {"field along a": 5.12, "field along b": 5.74, "field along c": 1.41, "mean": 4.09}}, "r²SCAN with spin–orbit coupling": {"equal_mean_free_paths": {"field along a": 1.01, "field along b": 3.87, "field along c": -3.55, "mean": 0.441}, "equal_relaxation_times": {"field along a": 4.83, "field along b": 6.16, "field along c": 1.33, "mean": 4.11}}}, "its_mean_for_equal_paths": {"sign": "All 5 methods with a value have it positive, though they share that assumption.", "range_across_methods_1e-10_m3_C": 1.37, "as_percent_of_their_mean_size": 140.0}, "from_that_mean": {"r²SCAN": {"sign": "as of holes", "Hall_density_1e22_per_cm3": 7.45, "Hall_density_per_atom": 2.12, "Hall_mobility_for_each_nm_of_path_cm2_V_s": 0.396}, "PBEsol": {"sign": "as of holes", "Hall_density_1e22_per_cm3": 3.44, "Hall_density_per_atom": 0.98, "Hall_mobility_for_each_nm_of_path_cm2_V_s": 0.869}, "LAK": {"sign": "as of holes", "Hall_density_1e22_per_cm3": 6.6, "Hall_density_per_atom": 1.88, "Hall_mobility_for_each_nm_of_path_cm2_V_s": 0.458}, "HSE06": {"sign": "as of holes", "Hall_density_1e22_per_cm3": 8.12, "Hall_density_per_atom": 2.31, "Hall_mobility_for_each_nm_of_path_cm2_V_s": 0.366}, "r²SCAN with spin–orbit coupling": {"sign": "as of holes", "Hall_density_1e22_per_cm3": 14.1, "Hall_density_per_atom": 4.03, "Hall_mobility_for_each_nm_of_path_cm2_V_s": 0.2}}, "by_band_in_r²SCAN_for_equal_paths": {"about": "The bands near the Fermi level, upwards in energy, but for those with next to no part. Two that a screw axis sticks together on a face of the zone count as one.", "bands": [{"percent_of_the_conductivity": 1.6, "part_of_the_mean_Hall_coefficient_1e-10_m3_C": 1.28}, {"percent_of_the_conductivity": 24.3, "part_of_the_mean_Hall_coefficient_1e-10_m3_C": 7.25}, {"percent_of_the_conductivity": 59.7, "part_of_the_mean_Hall_coefficient_1e-10_m3_C": -5.72}, {"percent_of_the_conductivity": 14.4, "part_of_the_mean_Hall_coefficient_1e-10_m3_C": -1.97}]}, "magnetoresistance": {"about": "The rise of the resistivity in a field, in % and to no finer than 0.001, for equal paths. It depends only on the field times the path. A mean is over fields and currents along x, y and z. These values have no lab check.", "transverse_mean": {"r²SCAN": {"100 T nm": 6.2, "1000 T nm": 110.0}, "PBEsol": {"100 T nm": 6.6, "1000 T nm": 120.0}, "LAK": {"100 T nm": 6.4, "1000 T nm": 110.0}, "HSE06": {"100 T nm": 6.1, "1000 T nm": 110.0}, "r²SCAN with spin–orbit coupling": {"100 T nm": 5.6, "1000 T nm": 110.0}}, "longitudinal_mean": {"r²SCAN": {"100 T nm": 3.3, "1000 T nm": 42.0}, "PBEsol": {"100 T nm": 3.5, "1000 T nm": 45.0}, "LAK": {"100 T nm": 3.5, "1000 T nm": 42.0}, "HSE06": {"100 T nm": 3.3, "1000 T nm": 42.0}, "r²SCAN with spin–orbit coupling": {"100 T nm": 2.9, "1000 T nm": 40.0}}, "in_r²SCAN_at_100_T_nm": {"field along x": {"current along x": 2.8, "current along y": 4.6, "current along z": 5.2}, "field along y": {"current along x": 7.3, "current along y": 3.9, "current along z": 6.8}, "field along z": {"current along x": 5.7, "current along y": 7.5, "current along z": 3.3}}}, "Fermi_surface": {"r²SCAN": {"rho_lambda_1e-16_ohm_m2": {"along a": 19.0, "along b": 24.8, "along c": 20.5, "mean": 21.2}, "mean_speed_1e5_m_s": 7.98, "ballistic_conductance_1e15_S_m2": {"(001)": 0.354, "(100)": 0.379, "(010)": 0.314, "(110)": 0.374, "(101)": 0.376, "(011)": 0.344, "(111)": 0.369}}, "PBEsol": {"rho_lambda_1e-16_ohm_m2": {"along a": 18.9, "along b": 23.1, "along c": 21.1, "mean": 20.9}, "mean_speed_1e5_m_s": 7.58, "ballistic_conductance_1e15_S_m2": {"(001)": 0.349, "(100)": 0.384, "(010)": 0.33, "(110)": 0.378, "(101)": 0.379, "(011)": 0.351, "(111)": 0.372}}, "LAK": {"rho_lambda_1e-16_ohm_m2": {"along a": 18.2, "along b": 25.8, "along c": 19.3, "mean": 20.6}, "mean_speed_1e5_m_s": 8.17, "ballistic_conductance_1e15_S_m2": {"(001)": 0.37, "(100)": 0.395, "(010)": 0.309, "(110)": 0.387, "(101)": 0.391, "(011)": 0.349, "(111)": 0.381}}, "HSE06": {"rho_lambda_1e-16_ohm_m2": {"along a": 18.7, "along b": 24.8, "along c": 20.4, "mean": 21.0}, "mean_speed_1e5_m_s": 8.68, "ballistic_conductance_1e15_S_m2": {"(001)": 0.354, "(100)": 0.384, "(010)": 0.315, "(110)": 0.378, "(101)": 0.38, "(011)": 0.344, "(111)": 0.372}}, "r²SCAN with spin–orbit coupling": {"rho_lambda_1e-16_ohm_m2": {"along a": 19.8, "along b": 25.8, "along c": 21.4, "mean": 22.1}, "mean_speed_1e5_m_s": 7.66, "ballistic_conductance_1e15_S_m2": {"(001)": 0.339, "(100)": 0.366, "(010)": 0.301, "(110)": 0.359, "(101)": 0.361, "(011)": 0.329, "(111)": 0.354}}}, "at_0_K": {"Hall_coefficient_1e-10_m3_C": {"r²SCAN": {"equal_mean_free_paths": {"field along a": 1.22, "field along b": 5.18, "field along c": -2.93, "mean": 1.15}, "equal_relaxation_times": {"field along a": 4.85, "field along b": 6.18, "field along c": 1.77, "mean": 4.26}}}, "largest_change_of_a_component_with_finer_meshes_and_sheets_in_r²SCAN": {"equal_mean_free_paths": {"1e-10_m3_C": 0.028, "percent_of_the_largest_component": 0.5}, "equal_relaxation_times": {"1e-10_m3_C": 0.017, "percent_of_the_largest_component": 0.3}}}, "copper_calculated_likewise": {"Hall_coefficient_at_295_K_1e-10_m3_C": {"with_the_phonons'_scattering": {"r²SCAN": -0.399, "PBEsol": -0.389, "RPBE": -0.477}, "equal_mean_free_paths": {"r²SCAN": -0.357, "PBEsol": -0.358, "LAK": -0.35, "HSE06": -0.375}, "equal_relaxation_times": {"r²SCAN": -0.452, "PBEsol": -0.453, "LAK": -0.444, "HSE06": -0.472}}, "transverse_magnetoresistance_at_100_T_nm_percent": {"r²SCAN": 0.027, "PBEsol": 0.027, "LAK": 0.027, "HSE06": 0.028}}, "structure_in_r²SCAN": {"conventional_cell": {"lengths_A": [4.9104, 11.2943, 14.3951], "angles_deg": [90.0, 90.0, 90.0]}, "primitive_vectors_A": [[-2.4552, 5.6471, 7.1976], [2.4552, -5.6471, 7.1976], [2.4552, 5.6471, -7.1976]], "fractional_sites": [["Sr", 0.0, 0.0, 0.0], ["Sr", 0.3124, 0.3124, 0.0], ["Sr", 0.6876, 0.6876, 0.0], ["In", 0.5, 0.0, 0.5], ["In", 0.6982, 0.5, 0.1982], ["In", 0.3018, 0.5, 0.8018], ["In", 0.4241, 0.1481, 0.276], ["In", 0.8721, 0.1481, 0.724], ["In", 0.1279, 0.8519, 0.276], ["In", 0.5759, 0.8519, 0.724], ["In", 0.715, 0.342, 0.373], ["In", 0.969, 0.342, 0.627], ["In", 0.031, 0.658, 0.373], ["In", 0.285, 0.658, 0.627]]}, "notes_on_the_results": {"doubts": ["For a field along at least one axis, the Hall coefficient's sign depends on the scattering.", "In r²SCAN its bands' parts of the mean Hall coefficient for equal paths nearly cancel, so unequal scattering could change even its sign."]}, "run_times": ["relaxation of the crystal in our DFT code, with no result as it ran out of memory: 512 s on 32 vCPUs (Intel Xeon).", "r²SCAN relaxation of the crystal, with a search for lower electronic states, in our DFT code (14 atoms): 126 s on one H100.", "r²SCAN Fermi sheets at 295 K, with their orbits in a magnetic field, in our DFT code, in which at least one calculation stopped for want of memory: 110 s on 16 vCPUs (AMD EPYC).", "r²SCAN Fermi sheets at 295 K, with their orbits in a magnetic field, in our DFT code (14 atoms): 276 s on 16 vCPUs (Intel Xeon).", "r²SCAN Fermi sheets at 0 K, with their orbits in a magnetic field, in our DFT code, 2 runs (14 atoms): 122 to 713 s each on 16 vCPUs (Intel Xeon).", "PBEsol Fermi sheets at 295 K, with their orbits in a magnetic field, in our DFT code, in which at least one calculation stopped for want of memory: 121 s on 16 vCPUs (AMD EPYC).", "PBEsol Fermi sheets at 295 K, with their orbits in a magnetic field, in our DFT code (14 atoms): 404 s on 16 vCPUs (Intel Xeon).", "LAK Fermi sheets at 295 K, with their orbits in a magnetic field, in our DFT code, in which at least one calculation stopped for want of memory: 156 s on 16 vCPUs (AMD EPYC).", "LAK Fermi sheets at 295 K, with their orbits in a magnetic field, in our DFT code (14 atoms): 309 s on 16 vCPUs (Intel Xeon).", "HSE06 Fermi sheets at 295 K, with their orbits in a magnetic field, in our DFT code, in which at least one calculation stopped for want of memory: 460 s on 16 vCPUs (AMD EPYC).", "HSE06 Fermi sheets at 295 K, with their orbits in a magnetic field, in our DFT code (14 atoms): 186 s on 16 vCPUs (Intel Xeon).", "r²SCAN with spin–orbit coupling Fermi sheets at 295 K, with their orbits in a magnetic field, in our DFT code, in which at least one calculation stopped for want of memory, 2 runs: 191 to 273 s each on 16 vCPUs (AMD EPYC, Intel Xeon).", "r²SCAN with spin–orbit coupling Fermi sheets at 295 K, with their orbits in a magnetic field, in our DFT code (14 atoms): 436 s on 32 vCPUs (Intel Xeon).", "r²SCAN Fermi sheets at 295 K, for the sum over their triangles, in our DFT code (14 atoms): 1,107 s on 16 vCPUs (AMD EPYC).", "PBEsol Fermi sheets at 295 K, for the sum over their triangles, in our DFT code (14 atoms): 242 s on 16 vCPUs (Intel Xeon).", "LAK Fermi sheets at 295 K, for the sum over their triangles, in our DFT code, in which at least one calculation stopped for want of memory: 197 s on 16 vCPUs (Intel Xeon).", "LAK Fermi sheets at 295 K, for the sum over their triangles, in our DFT code (14 atoms): 87 s on 32 vCPUs (AMD EPYC).", "HSE06 Fermi sheets at 295 K, for the sum over their triangles, in our DFT code (14 atoms): 386 s on 16 vCPUs (AMD EPYC).", "r²SCAN with spin–orbit coupling Fermi sheets at 295 K, for the sum over their triangles, in our DFT code, in which at least one calculation stopped for want of memory, 2 runs: 168 to 243 s each on 16 vCPUs (AMD EPYC, Intel Xeon).", "r²SCAN with spin–orbit coupling Fermi sheets at 295 K, for the sum over their triangles, in our DFT code, 2 runs (14 atoms): 684 to 4,677 s each on 32 vCPUs (Intel Xeon)."]}